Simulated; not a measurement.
{"series": "On surfaces of Al₂O₃ that end in a halide, a metal atom takes 2 Me₂amd in exchange for the surface's halide", "what_changes": "the face or the site", "about": "These values are gathered from the members' own records, and the series may have further members that aren't given here. A pair of members is compared in the methods that have both. The methods disagree on it if two put it in opposite orders, each by more than any stated margin, and it's otherwise too close to tell if one is within that margin. Signs are counted likewise. A percentage is null where the mean size is within the margin. Agreement between methods doesn't show that they're right.", "quantities": [{"quantity": "the energy to take up the last ligand from its acid, in eV", "methods_and_checks": ["A model of a step in thermal atomic layer etching. Materials and reagents are varied systematically, so this pair needn't be a known or workable etch. Each value is the energy of its equation's right side less the left, so a large positive one is a very unfavourable step. What isn't in square brackets is a gas. Each gas is the one written molecule, though some would condense or form dimers, as those of Al and Ga do strongly. Plane-wave PAW DFT, with no zero-point terms. Learned potentials proposed the structures, r²SCAN+rVV10 converged them, and any other method is a single point on those. RPBE has no dispersion term, so can put a state that dispersion binds, as it does a large adsorbed molecule, far too high. This sort missed our check against the temperatures at which chlorosilanes and TiCl₄ begin to etch fluoride powders, which tests only an order. Over 17 cases, the energy of an atom's whole removal from one flat face in r²SCAN+rVV10 put 28 of 38 like pairs (74%) in the measured order, where the mark was 75% and chance gives 50%. Those cases rest on seven slabs, and no other ligand or sort of surface was tested. With two or more ligands on the atom, one search alone can miss a far lower form. "], "members": [{"member": "amorphous Al₂O₃ with 7.2 F per nm²", "note": "[Al with 1 Me₂amd] + H(Me₂amd) → [Al with 2 Me₂amd] + HF. With 1 Me₂amd, the Al atom has moved 2.7 Å from its site. With 2 Me₂amd, the Al atom has moved 2.9 Å from its site. Me₂amd is N,N'-dimethylacetamidinate. The whole face can rebuild to a lower form. Its own record lists a doubt.", "r²SCAN+rVV10": 0.15, "HSE06-D3(BJ)": 0.03, "rev-vdW-DF2": 0.2, "RPBE": 1.17, "ωB97M-V": 0.05}, {"member": "fluorinated α-Al₂O₃(0001), with 10.2 F per nm²", "note": "[Al with 1 Me₂amd] + H(Me₂amd) → [Al with 2 Me₂amd] + HF. It starts from a rebuilt surface, 0.97 eV below the prepared one in r²SCAN+rVV10, in which the Al atom has moved 5.5 Å and has 3 F and 3 O as neighbours. Me₂amd is N,N'-dimethylacetamidinate. Its own record lists a doubt.", "r²SCAN+rVV10": 0.09, "HSE06-D3(BJ)": -0.1, "rev-vdW-DF2": 0.08, "RPBE": 1.24, "ωB97M-V": -0.12}, {"member": "fluorinated α-Al₂O₃(0001), with 15.3 F per nm²", "note": "[Al with 1 Me₂amd] + H(Me₂amd) → [Al with 2 Me₂amd] + HF. With 1 Me₂amd, 1 of the surface's own O has changed site. That state's energy includes this, on which the methods can differ much. With 1 Me₂amd, the Al atom has moved 2.5 Å from its site, and is already partly removed. With 2 Me₂amd, the Al atom has moved 3.0 Å from its site, and is already partly removed. Me₂amd is N,N'-dimethylacetamidinate. Its own record lists a doubt.", "r²SCAN+rVV10": 0.88, "HSE06-D3(BJ)": 0.61, "rev-vdW-DF2": 0.71, "RPBE": 1.35, "ωB97M-V": 0.75}], "agreement": {"margin": 0.03, "all methods but RPBE": {"on_each_member's_sign": {"agree": 1, "disagree": 1, "too_close_to_tell": 1}, "on_each_pair's_order": {"agree": 3, "disagree": 0}}, "all methods": {"on_each_member's_sign": {"agree": 1, "disagree": 1, "too_close_to_tell": 1}, "on_each_pair's_order": {"agree": 2, "disagree": 1}}, "HSE06-D3(BJ) against r²SCAN+rVV10": {"on_each_member's_sign": {"agree": 1, "disagree": 1, "too_close_to_tell": 1}, "on_each_pair's_order": {"agree": 3, "disagree": 0}, "mean_difference": -0.193, "mean_absolute_difference_as_percent_of_the_mean_size": 51.8, "mean_absolute_difference_in_changes_between_members_as_percent_of_their_mean_size": 19.0}, "rev-vdW-DF2 against r²SCAN+rVV10": {"on_each_member's_sign": {"agree": 3, "disagree": 0}, "on_each_pair's_order": {"agree": 3, "disagree": 0}, "mean_difference": -0.0433, "mean_absolute_difference_as_percent_of_the_mean_size": 20.5, "mean_absolute_difference_in_changes_between_members_as_percent_of_their_mean_size": 27.8}, "ωB97M-V against r²SCAN+rVV10": {"on_each_member's_sign": {"agree": 2, "disagree": 1}, "on_each_pair's_order": {"agree": 3, "disagree": 0}, "mean_difference": -0.147, "mean_absolute_difference_as_percent_of_the_mean_size": 39.3, "mean_absolute_difference_in_changes_between_members_as_percent_of_their_mean_size": 13.9}, "RPBE against r²SCAN+rVV10": {"on_each_member's_sign": {"agree": 3, "disagree": 0}, "on_each_pair's_order": {"agree": 2, "disagree": 1}, "mean_difference": 0.88, "mean_absolute_difference_as_percent_of_the_mean_size": 235.7, "mean_absolute_difference_in_changes_between_members_as_percent_of_their_mean_size": 86.1}}}, {"quantity": "the energy for the atom to leave with its ligands, in eV", "methods_and_checks": ["A model of a step in thermal atomic layer etching. Materials and reagents are varied systematically, so this pair needn't be a known or workable etch. Each value is the energy of its equation's right side less the left, so a large positive one is a very unfavourable step. What isn't in square brackets is a gas. Each gas is the one written molecule, though some would condense or form dimers, as those of Al and Ga do strongly. Plane-wave PAW DFT, with no zero-point terms. Learned potentials proposed the structures, r²SCAN+rVV10 converged them, and any other method is a single point on those. RPBE has no dispersion term, so can put a state that dispersion binds, as it does a large adsorbed molecule, far too high. This sort missed our check against the temperatures at which chlorosilanes and TiCl₄ begin to etch fluoride powders, which tests only an order. Over 17 cases, the energy of an atom's whole removal from one flat face in r²SCAN+rVV10 put 28 of 38 like pairs (74%) in the measured order, where the mark was 75% and chance gives 50%. Those cases rest on seven slabs, and no other ligand or sort of surface was tested. With two or more ligands on the atom, one search alone can miss a far lower form. "], "members": [{"member": "amorphous Al₂O₃ with 7.2 F per nm²", "note": "[Al with 2 Me₂amd] → [vacancy] + AlF(Me₂amd)₂. With 2 Me₂amd, the Al atom has moved 2.9 Å from its site. The whole face can rebuild to a lower form. Its own record lists a doubt.", "r²SCAN+rVV10": 3.88, "HSE06-D3(BJ)": 3.78, "rev-vdW-DF2": 3.38, "RPBE": 1.12, "ωB97M-V": 3.99}, {"member": "fluorinated α-Al₂O₃(0001), with 10.2 F per nm²", "note": "[Al with 2 Me₂amd] → [vacancy] + AlF(Me₂amd)₂. It starts from a rebuilt surface, 0.97 eV below the prepared one in r²SCAN+rVV10, in which the Al atom has moved 5.5 Å and has 3 F and 3 O as neighbours. Its own record lists a doubt.", "r²SCAN+rVV10": 5.9, "HSE06-D3(BJ)": 5.93, "rev-vdW-DF2": 5.29, "RPBE": 2.71, "ωB97M-V": 6.03}, {"member": "fluorinated α-Al₂O₃(0001), with 15.3 F per nm²", "note": "[Al with 2 Me₂amd] → [vacancy] + AlF(Me₂amd)₂. With 2 Me₂amd, the Al atom has moved 3.0 Å from its site, and is already partly removed. Its own record lists a doubt.", "r²SCAN+rVV10": 2.24, "HSE06-D3(BJ)": 2.26, "rev-vdW-DF2": 1.92, "RPBE": 0.14, "ωB97M-V": 2.32}], "agreement": {"margin": 0.03, "all methods but RPBE": {"on_each_member's_sign": {"agree": 3, "disagree": 0}, "on_each_pair's_order": {"agree": 3, "disagree": 0}}, "all methods": {"on_each_member's_sign": {"agree": 3, "disagree": 0}, "on_each_pair's_order": {"agree": 3, "disagree": 0}}, "HSE06-D3(BJ) against r²SCAN+rVV10": {"on_each_member's_sign": {"agree": 3, "disagree": 0}, "on_each_pair's_order": {"agree": 3, "disagree": 0}, "mean_difference": -0.0167, "mean_absolute_difference_as_percent_of_the_mean_size": 1.2, "mean_absolute_difference_in_changes_between_members_as_percent_of_their_mean_size": 3.6}, "rev-vdW-DF2 against r²SCAN+rVV10": {"on_each_member's_sign": {"agree": 3, "disagree": 0}, "on_each_pair's_order": {"agree": 3, "disagree": 0}, "mean_difference": -0.477, "mean_absolute_difference_as_percent_of_the_mean_size": 11.9, "mean_absolute_difference_in_changes_between_members_as_percent_of_their_mean_size": 7.9}, "ωB97M-V against r²SCAN+rVV10": {"on_each_member's_sign": {"agree": 3, "disagree": 0}, "on_each_pair's_order": {"agree": 3, "disagree": 0}, "mean_difference": 0.107, "mean_absolute_difference_as_percent_of_the_mean_size": 2.7, "mean_absolute_difference_in_changes_between_members_as_percent_of_their_mean_size": 1.4}, "RPBE against r²SCAN+rVV10": {"on_each_member's_sign": {"agree": 3, "disagree": 0}, "on_each_pair's_order": {"agree": 3, "disagree": 0}, "mean_difference": -2.68, "mean_absolute_difference_as_percent_of_the_mean_size": 67.0, "mean_absolute_difference_in_changes_between_members_as_percent_of_their_mean_size": 29.8}}}, {"quantity": "the energy of the whole removal from this site, in eV", "methods_and_checks": ["A model of a step in thermal atomic layer etching. Materials and reagents are varied systematically, so this pair needn't be a known or workable etch. Each value is the energy of its equation's right side less the left, so a large positive one is a very unfavourable step. What isn't in square brackets is a gas. Each gas is the one written molecule, though some would condense or form dimers, as those of Al and Ga do strongly. Plane-wave PAW DFT, with no zero-point terms. Learned potentials proposed the structures, r²SCAN+rVV10 converged them, and any other method is a single point on those. RPBE has no dispersion term, so can put a state that dispersion binds, as it does a large adsorbed molecule, far too high. This sort missed our check against the temperatures at which chlorosilanes and TiCl₄ begin to etch fluoride powders, which tests only an order. Over 17 cases, the energy of an atom's whole removal from one flat face in r²SCAN+rVV10 put 28 of 38 like pairs (74%) in the measured order, where the mark was 75% and chance gives 50%. Those cases rest on seven slabs, and no other ligand or sort of surface was tested. With two or more ligands on the atom, one search alone can miss a far lower form. "], "members": [{"member": "amorphous Al₂O₃ with 7.2 F per nm²", "note": "[surface] + 2 H(Me₂amd) → [vacancy] + AlF(Me₂amd)₂ + 2 HF. The whole face can rebuild to a lower form. Its own record lists a doubt.", "r²SCAN+rVV10": 3.52, "HSE06-D3(BJ)": 3.28, "rev-vdW-DF2": 3.01, "RPBE": 2.28, "ωB97M-V": 3.37}, {"member": "fluorinated α-Al₂O₃(0001), with 10.2 F per nm²", "note": "[surface] + 2 H(Me₂amd) → [vacancy] + AlF(Me₂amd)₂ + 2 HF. It starts from a rebuilt surface, 0.97 eV below the prepared one in r²SCAN+rVV10, in which the Al atom has moved 5.5 Å and has 3 F and 3 O as neighbours. Its own record lists a doubt.", "r²SCAN+rVV10": 4.65, "HSE06-D3(BJ)": 4.36, "rev-vdW-DF2": 4.13, "RPBE": 3.39, "ωB97M-V": 4.52}, {"member": "fluorinated α-Al₂O₃(0001), with 15.3 F per nm²", "note": "[surface] + 2 H(Me₂amd) → [vacancy] + AlF(Me₂amd)₂ + 2 HF. Its own record lists a doubt.", "r²SCAN+rVV10": 5.06, "HSE06-D3(BJ)": 4.67, "rev-vdW-DF2": 4.25, "RPBE": 2.98, "ωB97M-V": 4.89}], "agreement": {"margin": 0.03, "all methods but RPBE": {"on_each_member's_sign": {"agree": 3, "disagree": 0}, "on_each_pair's_order": {"agree": 3, "disagree": 0}}, "all methods": {"on_each_member's_sign": {"agree": 3, "disagree": 0}, "on_each_pair's_order": {"agree": 2, "disagree": 1}}, "HSE06-D3(BJ) against r²SCAN+rVV10": {"on_each_member's_sign": {"agree": 3, "disagree": 0}, "on_each_pair's_order": {"agree": 3, "disagree": 0}, "mean_difference": -0.307, "mean_absolute_difference_as_percent_of_the_mean_size": 7.0, "mean_absolute_difference_in_changes_between_members_as_percent_of_their_mean_size": 9.7}, "rev-vdW-DF2 against r²SCAN+rVV10": {"on_each_member's_sign": {"agree": 3, "disagree": 0}, "on_each_pair's_order": {"agree": 3, "disagree": 0}, "mean_difference": -0.613, "mean_absolute_difference_as_percent_of_the_mean_size": 13.9, "mean_absolute_difference_in_changes_between_members_as_percent_of_their_mean_size": 19.5}, "ωB97M-V against r²SCAN+rVV10": {"on_each_member's_sign": {"agree": 3, "disagree": 0}, "on_each_pair's_order": {"agree": 3, "disagree": 0}, "mean_difference": -0.15, "mean_absolute_difference_as_percent_of_the_mean_size": 3.4, "mean_absolute_difference_in_changes_between_members_as_percent_of_their_mean_size": 2.6}, "RPBE against r²SCAN+rVV10": {"on_each_member's_sign": {"agree": 3, "disagree": 0}, "on_each_pair's_order": {"agree": 2, "disagree": 1}, "mean_difference": -1.53, "mean_absolute_difference_as_percent_of_the_mean_size": 34.6, "mean_absolute_difference_in_changes_between_members_as_percent_of_their_mean_size": 54.5}}}]}